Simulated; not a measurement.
{"formula": "Ba2Sr3Al9", "space_group": "R-3m", "property": "orbital make-up of the electronic states", "method": {"name": "r²SCAN, with Löwdin's projections of the states", "program": "our DFT code", "known_error": "In our tests on 61 crystals, our DFT code and VASP agreed within 0.05 eV on a centre and 1 point on a share nine times in ten, but another choice of orbitals often changes a share by 10 to 60% of itself, and typically moves a centre by 0.1 eV, or by 0.3 for an early metal's d and 0.7 for a metal's p."}, "notes": ["Our DFT code projects the states on free atoms' orbitals, made orthogonal by Löwdin's method, and our own script averages over energy, so counts and shares are approximate.", "A shell's centre is the mean energy of the middle 80% of its filled states, over all its element's atoms, and its marks are the means around their 10% and 90% points. Its count includes its share of the bonds, so a formally empty shell has one too.", "Energies are from the Fermi level, and states are counted down to −17 eV. A shell may have gaps between its marks, so its centre is a mean and needn't be a level. Weight in a distant band can pull a mark far out, and the centre too.", "Densities of states are of both spins, and are converged to about 5%, except beside narrow peaks and in dips. Those at the Fermi level are averaged over about 0.1 eV, so beside a steep edge they take in its tail.", "The rest of the states lies in shells that aren't named, such as most elements' outer s, or in no orbital, as between the atoms. Most metals' empty p shells aren't projected on, so their neighbours' counts and shares take in part of that weight.", "The empty d shells of Ba and Sr are projected on for the shares, and not for the counts.", "The d shells of Ba and Sr are wide enough to take in part of the neighbours' states, so their weight at the Fermi level can be too high.", "These states are calculated without spin–orbit coupling, which would split Ba 5p."], "values": {"filled_shells": {"Ba 5p": {"electrons_per_atom": 5.9, "centre_eV": -13.64, "lower_mark_eV": -13.7, "upper_mark_eV": -12.9}, "Al 3p": {"electrons_per_atom": 2.5, "centre_eV": -2.28, "lower_mark_eV": -6.2, "upper_mark_eV": -0.5}}, "states_at_the_fermi_level_per_eV_per_atom": 0.51, "mean_states_per_eV_per_atom_in_ranges_from_the_fermi_level": {"−1.5 to 0 eV": 0.59, "−0.3 to 0 eV": 0.49, "0 to 0.3 eV": 0.37, "0 to 1.5 eV": 0.4}, "shares_at_the_fermi_level_percent": {"Al 3p": 50, "Sr 4d": 19, "Ba 5d": 18, "the rest": 13}, "states_at_the_fermi_level_per_eV_per_atom_of_its_element": {"Ba 5d": 0.62, "Sr 4d": 0.46, "Al 3p": 0.4}}, "structure": {"cell": {"a": 5.934, "c": 36.366}, "sites": [["Ba", "6c", 0, 0, 0.2834], ["Sr", "3a", 0, 0, 0], ["Sr", "6c", 0, 0, 0.1835], ["Al", "3b", 0, 0, 0.5], ["Al", "6c", 0, 0, 0.3796], ["Al", "18h", 0.1628, 0.8372, 0.1031]], "relaxed_in": "r²SCAN", "starting_structure": "a calculated one, made by putting other elements into a structure from the Materials Project or the Crystallography Open Database and relaxing it with the learned potential PET-OMat"}, "ground_state": {"method": "r²SCAN", "program": "our DFT code", "energy_above_hull_meV_per_atom": 19, "magnetic_order": "none"}, "notes_on_the_results": {"notes": ["Within 1.5 eV of the Fermi level the density of states, per eV and atom and averaged over about 0.1 eV, is highest (0.84) at −1.25 eV. It stays above half of that from −1.93 to −0.48 eV, which reaches beyond those 1.5 eV. Within 1.5 eV of the Fermi level it is lowest (0.24) at +0.35 eV."]}, "run_times": {"this_property": ["Our DFT code, r²SCAN single point with density of states, 2 runs (14 atoms, 7×7×7 k-mesh, 13×13×13 k-mesh for the density of states): 34 to 41 s each on 16 vCPUs (AMD EPYC).", "Of these, the runs added for the analysis of the shells (methods run: r²SCAN) used 9.1 vCPU-minutes.", "Of these, the runs added for the analysis of the Fermi level (methods run: r²SCAN) used 11 vCPU-minutes.", "A calculation may also rest on runs that weren't added for it."]}}